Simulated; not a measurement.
{"film": "amorphous In–Ga–Zn oxide (In:Ga:Zn = 1:3:2)", "defect": "one added H", "method": "Plane-wave PAW DFT in VASP 6.6.1, with the potentials In_d, Ga_d_GW, Zn, O and H, at 450 eV, in a periodic amorphous cell of about 72 metal atoms, made self-consistent at the one k-point (¼, ¼, ¼). Each run begins with a rough one in PBEsol, which in a charged cell gives a BRMIX warning, as it starts from neutral atoms. Every run is a single point at a structure that r²SCAN relaxed in our DFT code, in a cell that a learned potential had quenched. A defect's structure is a minimum from a search about one site. It needn't be the lowest there, nor its charge the stable one. The cell has one defect for about 100 O, and a uniform background cancels any charge. Its O are matched to the perfect film's by the least movement, which also names any vacant site, and a distance from the defect is from the nearest of that site and its H. The O K edge is the absorption of X-rays by one O's 1s electron, in the dipole approximation, as the mean of three polarisations. The cell is made self-consistent, without spin, with a whole 1s electron or half of one taken from that O and from the cell, in the meta-GGA r²SCAN or LAK. With that density held, the empty levels are found at four special k-points. A line's energy is its level, plus the cost in total energy of the whole hole in the same functional, plus one constant for each method, which puts crystalline ZnO's highest peak at 537.6 eV, the median of seven published spectra, which span 1.1 eV. Lines are Gaussians, 1 eV wide at half height, and there are no vibrations or excitations of a second electron. Everything is for 528 to 548 eV. The edge is where the cross-section first reaches 0.25 Mb, the mean energy is weighted by it, and a peak is a maximum that stands out by 3% of the highest. An initial-state shift is the depth of r²SCAN's 1s level with no hole, less the mean in the perfect cell. For that, the levels of the half of the atoms that lie furthest from the defect are aligned with the perfect cell's. The O is the hydroxyl's, or at a vacancy the one within 4 Å whose level the vacancy changes most, up or down. It's compared with the O at the same site of the perfect film. A film's spectrum would be the mean over all its O. The initial-state shifts aren't corrected for the charged defect's periodic images or background. In, Ga and Zn count as bonded to O within 2.65, 2.35 and 2.5 Å, and to H within 2.45, 2.2 and 2.25, and H to O within 1.3.", "film's_making": "The film is modelled by 8 cubic, periodic and stoichiometric cells of 168 atoms, with no surface and no hydrogen of their own. A learned potential cooled each from a melt, at 10 K/ps from 1,900 to 700 K, at no pressure. r²SCAN relaxed the cells to zero pressure, though a cube keeps a shear stress of about 1 GPa, and aged them: it put a vacancy (neutral, and +2) or a proton at each O, or a hydride beside each metal atom, relaxed, undid that and relaxed again, and kept any form that was over 0.04 eV lower with no O–O or metal–metal bond. A wider search can still find lower ones. A sputtered or ALD film isn't made so, and its structure may differ.", "known_errors": "At three sites in r²SCAN with a whole hole, a 3×3×3 mesh in place of the four k-points changed the cross-section by 1% on average, and moved the edge and peaks by at most 0.1 eV, though a faint peak can come or go. No larger cell was tried, and no second code has repeated a spectrum.", "lab_check": "Six measured peaks of crystalline β-Ga₂O₃, In₂O₃ and Mg(OH)₂ were compared with our nearest ones. On the scale that we had fixed beforehand, from the highest peaks of ZnO and MgO, r²SCAN's with a whole hole were 1.0 eV off on average, or 30% of the peaks' spacing, which misses our bar of 15%. That matched different peaks of MgO, so after seeing the spectra we set the scale here on ZnO alone. On it the miss is 0.5 eV (15%) with a whole hole in either functional, which is no fresh test. Half a hole does as well on the oxides, but gives no separate first peak in the hydroxide. The heights weren't checked, and we found no measured spectrum of a film like these or of a defect.", "series": "O K edges: added H atoms in amorphous In–Ga–Zn oxide (In:Ga:Zn = 1:3:2)", "cell": {"name": "cell 5, site 165", "atoms_with_no_defect": "In12 Ga36 Zn24 O96", "side_Å": 12.89, "film's_density_g/cm³": 5.48}, "charge": "+1", "hydrogen_is": "a hydroxyl", "atoms_within_4_Å_of_the_defect_or_described_below,_by_their_numbers_in_this_cell,_xyz_in_Å": "H 168: 0.00 0.00 0.00; O 114: 0.87 0.11 -0.44; O 153: -1.79 -0.18 0.88; Ga 42: 1.94 1.52 0.31; In 9: 0.30 0.31 -2.53; O 161: 0.19 2.53 0.85; Zn 63: -1.39 1.54 1.70; O 99: -0.94 1.80 -1.81; O 165: 0.34 -2.09 1.92; Ga 44: -1.48 -1.72 1.82; O 77: 0.17 -2.85 -1.02; Ga 36: 1.22 -2.98 0.51; Ga 24: -0.94 3.09 -0.54; O 73: 3.48 0.50 -0.04; O 130: 2.74 -2.38 -0.42; O 147: -1.44 -0.46 -3.36; O 72: 2.15 2.87 -0.95; O 90: -2.41 2.77 0.53; O 86: 1.93 -1.00 -3.02; O 126: 2.32 2.03 2.11; Zn 60: -3.69 0.22 0.64; O 142: -2.34 -2.99 0.68; O 111: -1.51 1.18 3.51", "about_this_form": ["A wider search in r²SCAN has since found a lower form at this site and charge."], "O": "atom 114", "is": "a hydroxyl's O", "neighbours_(and_how_many_O_each_metal_has)": "Ga at 1.92 Å (5 O), In at 2.18 Å (5 O); H at 0.980 Å", "from_the_defect_Å": 0.98, "in_the_perfect_film": "Ga at 1.86 Å (5 O), In at 2.03 Å (5 O), In at 2.20 Å (6 O)", "moved_from_there_Å": 0.59, "initial-state_shift_in_r²SCAN_eV": 0.56, "of_which_the_change_from_the_perfect_film_eV": 1.45, "absorption_in_the_perfect_film": {"cross-section_in_Mb_at_every_0.5_eV_from_528_eV": {"r²SCAN, whole hole": "0.00 0.00 0.00 0.00 0.01 0.05 0.12 0.22 0.39 0.67 0.87 0.86 0.84 0.74 0.53 0.45 0.52 0.56 0.66 0.79 0.83 0.86 0.82 0.67 0.52 0.50 0.56 0.57 0.52 0.41 0.31 0.27 0.28 0.33 0.39 0.42 0.45 0.46 0.49 0.50 0.48", "r²SCAN, half a hole": "0.00 0.00 0.00 0.01 0.04 0.08 0.15 0.25 0.41 0.62 0.73 0.80 0.90 0.87 0.69 0.60 0.57 0.58 0.71 0.81 0.91 1.01 0.99 0.80 0.69 0.72 0.72 0.71 0.65 0.51 0.39 0.35 0.38 0.43 0.45 0.47 0.48 0.52 0.56 0.58 0.54", "LAK, whole hole": "0.00 0.00 0.00 0.00 0.02 0.06 0.12 0.23 0.42 0.71 0.86 0.82 0.81 0.68 0.49 0.48 0.54 0.56 0.64 0.75 0.80 0.82 0.78 0.64 0.51 0.50 0.54 0.53 0.48 0.39 0.30 0.28 0.28 0.33 0.39 0.42 0.45 0.46 0.47 0.47 0.45"}, "peaks_in_eV_(and_Mb)": {"r²SCAN, whole hole": "533.2 (0.88), 538.5 (0.87), 541.3 (0.58)", "r²SCAN, half a hole": "534.2 (0.91), 538.7 (1.02), 540.8 (0.72), 547.3 (0.58)", "LAK, whole hole": "533.0 (0.86), 538.5 (0.82), 541.1 (0.55)"}, "edge_eV": {"r²SCAN, whole hole": 531.63, "r²SCAN, half a hole": 531.51, "LAK, whole hole": 531.58}, "mean_energy_eV": {"r²SCAN, whole hole": 538.84, "r²SCAN, half a hole": 539.06, "LAK, whole hole": 538.79}}, "absorption_with_the_defect": {"cross-section_in_Mb_at_every_0.5_eV_from_528_eV": {"r²SCAN, whole hole": "0.00 0.00 0.00 0.00 0.00 0.00 0.00 0.00 0.01 0.05 0.11 0.21 0.41 0.71 0.90 0.91 1.12 1.28 1.13 1.01 0.90 0.83 0.89 0.91 0.87 0.82 0.70 0.57 0.47 0.46 0.49 0.47 0.41 0.39 0.40 0.38 0.34 0.31 0.33 0.35 0.37", "r²SCAN, half a hole": "0.00 0.00 0.00 0.00 0.00 0.00 0.00 0.01 0.02 0.07 0.13 0.22 0.35 0.51 0.60 0.63 0.74 0.86 0.91 0.93 0.89 0.93 1.05 1.13 1.24 1.22 1.07 0.86 0.70 0.70 0.70 0.61 0.52 0.52 0.53 0.47 0.41 0.40 0.40 0.42 0.43", "LAK, whole hole": "0.00 0.00 0.00 0.00 0.00 0.00 0.00 0.00 0.01 0.04 0.10 0.20 0.40 0.71 0.92 0.94 1.16 1.32 1.12 0.96 0.88 0.80 0.84 0.86 0.84 0.82 0.69 0.55 0.44 0.42 0.47 0.49 0.43 0.39 0.39 0.37 0.34 0.31 0.32 0.34 0.37"}, "peaks_in_eV_(and_Mb)": {"r²SCAN, whole hole": "536.4 (1.28), 539.3 (0.92), 543.1 (0.49)", "r²SCAN, half a hole": "537.4 (0.93), 540.2 (1.25)", "LAK, whole hole": "536.4 (1.32), 539.3 (0.86), 543.3 (0.50)"}, "edge_eV": {"r²SCAN, whole hole": 533.63, "r²SCAN, half a hole": 533.63, "LAK, whole hole": 533.66}, "mean_energy_eV": {"r²SCAN, whole hole": 539.4, "r²SCAN, half a hole": 540.16, "LAK, whole hole": 539.37}}, "change_from_the_perfect_film_eV": {"edge": {"r²SCAN, whole hole": 2.01, "r²SCAN, half a hole": 2.12, "LAK, whole hole": 2.08}, "mean energy": {"r²SCAN, whole hole": 0.57, "r²SCAN, half a hole": 1.09, "LAK, whole hole": 0.58}}, "run_times": ["r²SCAN ground state, with core levels and field gradients, in VASP, 2 runs (168 to 169 atoms): 504 to 698 s each on 16 vCPUs (AMD EPYC, Intel Xeon).", "r²SCAN single point with a core hole, and its absorption at that density, in VASP, 2 runs (168 to 169 atoms): 2,113 to 2,308 s each on 16 vCPUs (AMD EPYC, Intel Xeon).", "r²SCAN single point with half a core hole, and its absorption at that density, in VASP, 2 runs (168 to 169 atoms): 2,155 to 2,893 s each on 16 vCPUs (AMD EPYC, Intel Xeon).", "LAK single point with a core hole, and its absorption at that density, in VASP, 2 runs (168 to 169 atoms): 2,701 to 2,841 s each on 16 vCPUs (AMD EPYC, Intel Xeon).", "LAK ground state, with core levels and field gradients, in VASP, 2 runs (168 to 169 atoms): 878 to 1,014 s each on 16 vCPUs (Intel Xeon)."]}